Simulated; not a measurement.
{"formula": "SrRh2", "space_group": "Fd-3m", "property": "surface energy and work function", "of": {"face": "(1 0 0)", "terminations": ["Sr, with 2 Rh at 0.96 Å beneath it as cut", "2 Rh, with Sr at 0.96 Å beneath it as cut"]}, "method": {"name": "r²SCAN on a slab", "program": "dft", "known_error": "In our r²SCAN tests on four faces of Fe and Ni, work functions were 0.25 to 1.0 eV too low, and Fe's mean surface energy matched measurement; other magnets' are untested."}, "notes": ["The slab was started in the crystal's magnetic order, and no other was tried at the face.", "The surface stress is rough: in our test on one face of a metal, it went from 0.8 to 1.9 N/m with the mesh and the thickness.", "The cut breaks 33.8 Sr–Rh (3.19 Å), 13.5 Rh–Rh (2.72 Å) and 6.8 Sr–Sr (3.33 Å) bonds per nm², for the two new faces together.", "The slab's two sides differ, so its energy and stress are their means, and any pair of numbers is in the order of the terminations.", "The slab is bare and stoichiometric. A learned potential (PET-OMat) chose its cut and starting positions, from which r²SCAN relaxed it, with its middle held. A reconstruction may have been missed, and no other thickness was tried."], "caution": "The crystal's structure or ground state is in some doubt; see the notes after the results.", "structure": {"origin_choice": 2, "cell": {"a": 7.694}, "sites": [["Sr", "8a", 0.125, 0.125, 0.125], ["Rh", "16d", 0.5, 0.5, 0.5]], "relaxed_in": "r²SCAN", "starting_structure": "a measured one from the Crystallography Open Database", "slab": {"atoms": 18, "thickness_A": 11.5, "surface_cell": {"a": 5.44, "b": 5.44, "gamma": 90.0}}}, "values": {"mean_surface_energy_J_per_m2": 1.42, "work_function_eV": [2.46, 3.79], "mean_tensile_surface_stress_averaged_over_directions_N_per_m": 1.7, "outer_atoms_move_out_from_slab_middle_A": [{"Sr": 0.12}, {"Rh": -0.27}]}, "ground_state": {"method": "r²SCAN", "program": "dft", "energy_above_hull_meV_per_atom": 0, "magnetic_order": "ferromagnetic"}, "notes_on_the_results": {"notes": ["Another cut of this face gives 1.34 J/m².", "Another cut of this face gives 1.39 J/m².", "The remaining notes are on the crystal's structure and ground state.", "DFT often gives a metal weak moments that the real one lacks, so this one's may not be real."]}, "run_times": {"this_property": ["The learned potential PET-OMat, first guess at the structure, which DFT may not use (6 atoms): 10 s on 4 vCPUs (AMD EPYC).", "The learned potential PET-OMat, screening and relaxations of candidate slabs, 3 runs (at most 96 atoms): from 27 s (1 face) to 2.8 min (7 faces) on 16 vCPUs (AMD EPYC), summing to 3.9 min.", "r²SCAN relaxation in a fixed cell, 10 runs (spin-polarised, cell with vacuum): from 60 s (18 atoms, 49 k-points, 4 steps) to 4.8 min (36 atoms, 25 k-points, 7 steps) on 16 vCPUs (Intel Xeon), summing to 30 min.", "r²SCAN single point, 10 runs (spin-polarised): from 41 s (18 atoms, 100 k-points, cell with vacuum) to 5.2 min (24 atoms, 80 k-points, cell with vacuum) on 16 vCPUs, summing to 29 min.", "r²SCAN single point, 3 runs (6 atoms, spin-polarised): from 2.0 min (1,500 k-points) to 2.6 min (1,920 k-points) on 4 vCPUs (Intel Xeon), summing to 6.8 min.", "Together these used 17 vCPU-hours.", "These runs were for 7 cuts of its faces together."]}}